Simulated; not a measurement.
{"step": "NH3* + Cl* → NH2* + HCl*", "face": "η₂-CuAl(001)", "about": "Part of a network of reactions for the thermal atomic layer deposition of CuAl on itself. The slab was cut from the crystal at rev-vdW-DF2's lattice (a = 12.064, b = 4.085, c = 6.914 Å), and is 11.3 Å thick, with its lowest 70% of atoms held and Al and Cu outermost. That cell is monoclinic, with β = 124.9°. In rev-vdW-DF2 it had the lowest surface energy of 43 endings of 6 low-index faces that aren't polar, each in its smallest cell, at chemical potentials midway between those of the film's equilibria with its two neighbouring solids. In rev-vdW-DF2's tests of this slab with Cl, CO and an adatom, a finer k-mesh than the energies' moved an energy of adsorption by up to 0.02 eV (1.6%), a wider cell (where the site was the same) by 0.01 eV (1.1%), and more held layers by 0.05 eV (3.6%), where the percentages are of those energies' mean size. The film is taken to be this form of the crystal, though it may grow in another, or be amorphous.", "method": "Plane-wave PAW DFT in our DFT code. rev-vdW-DF2 made the structures and vibrations, from starts that learned potentials proposed, and r²SCAN+rVV10, optB88-vdW and RPBE are single points on those structures. optB88-vdW is close kin to rev-vdW-DF2, so their agreement shows little, and RPBE has no dispersion, so it binds large fragments too weakly. A star marks what is adsorbed. Each fragment is alone in its cell on a clean face, where a film that grows is crowded and rough. Energies are electronic, with no zero-point energy unless they say so. The slab is Al60Cu55, with its lowest 80 atoms held, in a cell of 1.23 nm² by 27.5 Å, with a dipole correction. Its k-mesh is 2×2 shifted for structures and 3×3 shifted for energies, which are extrapolated from a Gaussian smearing of 0.2 eV. Each energy had a search for lower electronic states. rev-vdW-DF2's also tested for a magnet, and the other methods have spin only where it found one. Wavenumbers are with the slab held still, so by the reduced mass the stretch of a bond to one of its atoms is too low, by up to about half where that atom is much the lighter. Reactants and products are each at their lowest found, and apart, from runs that aren't among those timed here. Atoms count as bonded within 1.22 times the sum of their covalent radii plus 0.1 Å, and hollows of different stacking aren't told apart.", "search": "The learned potential PET-MAD began 18 scans and 40 guesses with the bonds half made, and refined the lowest, which it also tried at 24 other places. Another learned potential climbed from 32 copies of the lowest tops. DFT tried 4 of the lowest paths, and a lower one may exist. Moves between sites and conformers are taken to be faster than the step. One calculator jumped between all these structures, which is the likely cause of any warning on its trajectory's energy.", "known_errors": ["Against 15 barriers of small molecules on Ru, Rh, Ir and NiAl, derived from measurements (three are those of functionals that match molecular beams, one of them RPBE), the mean absolute error was 0.41 eV (46% of the mean size) in rev-vdW-DF2, 0.50 (55%) in r²SCAN+rVV10, 0.35 (39%) in optB88-vdW and 0.16 (18%) in RPBE. On average rev-vdW-DF2 put the 7 from the gas 0.56 eV (77%) too low, the 5 splittings on the surface 0.29 eV (31%) too low and the 3 recombinations 0.28 eV (22%) too high. In rev-vdW-DF2, 29 differences between them of over 0.2 eV (0.87 on average) were 58% off, and 86% had the right sign. So rev-vdW-DF2 missed our pass mark (0.2 eV and 25%, with differences under 50% off and 85% right in sign). RPBE met it. Trends between faces are barely tested. No measured case had a halogen, a precursor or a large ligand, or was on Mo or a silicide.", "A random 162 steps were searched again on PET-MAD alone, about three times as hard and from another seed. In rev-vdW-DF2 its top was over 0.1 eV lower (about 14% of a typical barrier) in 24, and that much higher in 11. Only 10 of the lower ones were converged saddles that lead to the products, and those were at most 0.5 eV lower.", "As a test of the program alone, VASP made r²SCAN+rVV10 single points on the same structures for 1099 steps of smaller fragments without spin. Its barriers differed from our DFT code's by a mean 0.004 eV (0.6% of their mean size), and by at most 0.03."], "outcome": "The top is a saddle that was converged on DFT's forces, with a negative curvature along its mode. DFT relaxations from its two sides gave the structures before and after it. Those could stop at 0.05 eV/Å, so either may be a shelf and no true minimum.", "top_above_the_reactants_eV": {"rev-vdW-DF2": 1.75, "r²SCAN+rVV10": 1.95, "optB88-vdW": 1.76, "RPBE": 1.83, "range": "0.20 eV, 11% of their mean size (0.20 eV without RPBE)"}, "reaction_energy_eV": {"rev-vdW-DF2": 1.31, "r²SCAN+rVV10": 1.49, "optB88-vdW": 1.31, "RPBE": 1.42, "range": "0.18 eV, 13% of their mean size (0.18 eV without RPBE)", "signs": "agree"}, "rates": {"about": "By transition-state theory, at kT/h over the highest in free energy of the top and the two sides, with no tunnelling, diffusion or count of equivalent paths. Where two fragments meet, a constant is per site, and is to be multiplied by both coverages. The adsorbate's atoms vibrate harmonically on a rigid slab, with imaginary modes and those under 50 cm⁻¹ raised to that, which understates the entropy of what is loosely bound.", "°C": [200, 300, 400], "forward": {"rev-vdW-DF2_zero_point_change_to_the_top_eV": -0.14, "rev-vdW-DF2_prefactor_over_the_top_at_300_°C_per_s": "1.7e+12", "log10_rate_constant_per_s": {"rev-vdW-DF2": [-4.9, -1.9, 0.2], "r²SCAN+rVV10": [-7.1, -3.7, -1.3], "optB88-vdW": [-5.0, -1.9, 0.2], "RPBE": [-5.7, -2.5, -0.3], "range": [2.2, 1.8, 1.5], "range_without_RPBE": [2.2, 1.8, 1.5]}}, "backward": {"rev-vdW-DF2_zero_point_change_to_the_top_eV": 0.01, "rev-vdW-DF2_prefactor_over_the_top_at_300_°C_per_s": "3.7e+12", "log10_rate_constant_per_s": {"rev-vdW-DF2": [7.7, 8.5, 9.1], "r²SCAN+rVV10": [7.5, 8.4, 9.0], "optB88-vdW": [7.6, 8.5, 9.1], "RPBE": [8.1, 8.9, 9.4], "range": [0.6, 0.5, 0.4], "range_without_RPBE": [0.2, 0.1, 0.1]}}}, "in_rev-vdW-DF2": {"apart": {"NH3*": "N to 1 Al", "Cl*": "Cl to 1 Al", "HCl*": "Cl to 1 Al", "NH2*": "N to 2 Al"}, "along_the_path": {"before": {"eV_against_the_top_on_the_structures_mesh": -1.98, "parting_N1–H2_Å": 1.04, "forming_H2–Cl5_Å": 2.41, "bonded": "N to 1 Al; Cl to 1 Al"}, "top": {"eV_against_the_top_on_the_structures_mesh": 0.0, "parting_N1–H2_Å": 2.01, "forming_H2–Cl5_Å": 1.33, "bonded": "N to 1 Al"}, "after": {"eV_against_the_top_on_the_structures_mesh": -0.44, "parting_N1–H2_Å": 3.45, "forming_H2–Cl5_Å": 1.34, "bonded": "N to 2 Al"}}, "at_the_top": {"bonds_to_the_slab_Å": {"N1–Al(s)": [1.97]}, "own_bonds_Å": {"N1–H3": 1.03, "N1–H4": 1.03, "H2–Cl5": 1.33}, "bader_charge_e": -0.88, "bader_charges_e": {"N1": -1.46, "H2": 0.32, "H3": 0.33, "H4": 0.34, "Cl5": -0.41}, "work_function_eV": {"clean": 4.09, "with_it": 3.87}, "largest_move_of_a_slab_atom_Å": 0.38, "wavenumbers_cm-1": "135i 52 62 107 198 339 410 533 555 788 876 1489 2309 3274 3362", "structure_Å": "N1 0.00 0.00 1.66; H2 1.69 -0.93 2.23; H3 -0.09 -0.55 2.53; H4 -0.21 0.97 1.94; Cl5 2.47 -1.91 2.67; Al(s) -1.18 -0.70 0.24"}}, "notes_on_the_results": {"doubts": ["The minimum just before the top, with the reactants side by side, lies 0.21 eV below them apart, so the barrier from there is that much higher."]}, "run_times": ["a search for a fragment's poses with the learned potential PET-MAD (119 atoms): 236 s on 16 vCPUs (AMD EPYC).", "a search for a step's saddles with the learned potential PET-MAD (120 atoms): 3,393 s on 16 vCPUs (Intel Xeon).", "rev-vdW-DF2 search for a saddle and its ends in our DFT code, with the learned potential PET-MAD choosing the steps, 2 runs (120 atoms): 449 to 1,157 s each on 16 vCPUs (AMD EPYC).", "rev-vdW-DF2 relaxation of a slab in our DFT code (115 atoms): 109 s on 16 vCPUs (Intel Xeon).", "rev-vdW-DF2 single point on a slab in our DFT code, with a search for lower electronic states, 3 runs (115 to 120 atoms): 61 to 696 s each on 16 vCPUs (AMD EPYC, Intel Xeon).", "r²SCAN+rVV10 single point on a slab in our DFT code, with a search for lower electronic states, 2 runs (115 to 120 atoms): 171 to 233 s each on 16 vCPUs (AMD EPYC).", "optB88-vdW single point on a slab in our DFT code, with a search for lower electronic states, 2 runs (115 to 120 atoms): 218 to 266 s each on 16 vCPUs (Intel Xeon).", "RPBE single point on a slab in our DFT code, with a search for lower electronic states, 2 runs (115 to 120 atoms): 43 to 76 s each on 16 vCPUs (AMD EPYC, Intel Xeon).", "searches for saddles and their ends with a learned potential, and not DFT (120 atoms): 19 s on one shared H100.", "rev-vdW-DF2 force constants of an adsorbate by finite differences in our DFT code (120 atoms): 729 s on 16 vCPUs (AMD EPYC)."]}